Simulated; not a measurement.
{"material": "amorphous SiO₂/largely crystalline HfO₂ with an oxide layer of 75% Nb and 25% Ac", "family": "dipole layers between amorphous silica and largely crystalline hafnia", "design": {"dopant": "Ac", "codopant": "Nb", "share": 75}, "added_cations_1e14_per_cm2": {"Ac": 1.81, "Nb": 5.44}, "method": "Learned potentials made this structure. NEP89 quenched the two films, and PET-MAD relaxed them, and then, with every mass set to 25 u, melted the middle of the stack at 5000 K, held it at 3200 K for 4.5 ps, cooled it to 1400 K in 9 ps and then to 100 K, and relaxed it. r²SCAN at 500 eV (PAW, Γ point, dipole correction) then relaxed it for up to 12 steps, towards 0.12 eV/Å. Atoms tagged 0 stayed where the potentials put them, and those tagged 2 moved as one body. The undoped stacks' and crystalline oxides' values were calculated beforehand in the DFT code, with the same PAW files. A threshold shift is the vacuum step of a blank, which is the same stack with a layer of HfO₂, less this stack's.", "check_against_measurements": "This method missed its check: for six elements, differences between mean shifts were 0.32 V off, where 0.25 was allowed and predicting no change gives 0.44. That supports a large change's direction, and not its size. The other quantities are unchecked. No measured shift was compared for Ac. No measured shift was compared for Nb.", "limits": "There is no silicon channel, gate metal or fixed charge, and the layer was put at the interface by hand. The potentials have no explicit long-range electrostatics. PET-MAD's energies favour large dipoles more than r²SCAN's do, so it probably exaggerates differences between layers. The slab's free faces can set its gap. The melt's height is fixed by an assumed volume for each oxide, which the added thickness mostly repeats.", "note": "This is one small glass. Its step scatters from glass to glass by 0.6 to 1.2 V, depending on the layer, so only the mean of many is a prediction. A state's shares are as the DFT code divides it among the atoms, and another division would give other shares.", "zero_of_the_shifts": "The blank only adds HfO₂ to HfO₂, which should shift nothing, yet its vacuum step lies 0.26 ± 0.05 V from that of the stack with no layer, for an unknown cause. So the zero of these shifts is unsure by about that much, and those from the blank were mostly more negative than the measured ones. This layer's mean shift is negative from the blank and positive from the stack with no layer, so the calculation doesn't show which way it moves a threshold.", "threshold_shift_of_all_cells_V": {"mean": -0.181, "standard_error": 0.074, "cells": 128, "mean_from_the_stack_with_no_layer": 0.084}, "r2SCAN": {"vacuum_step_hafnia_less_silica_eV": -2.568, "slab_gap_eV": 2.029, "highest_filled_state_shares": {"Si": 0.04, "O": 0.94, "Hf": 0.0, "Ac": 0.02, "Nb": 0.0}, "lowest_empty_state_shares": {"Si": 0.0, "O": 0.3, "Hf": 0.06, "Ac": 0.0, "Nb": 0.64}, "threshold_shift_V": 0.702, "largest_force_left_eV_per_angstrom": 0.104, "dopants": {"Ac": {"effective_coordination_number": 4.68, "oxygen_bond_angstrom": 2.461, "share_of_its_oxygens_on_Si": 0.7, "share_of_its_oxygens_on_Hf": 0.2}, "Nb": {"effective_coordination_number": 4.64, "oxygen_bond_angstrom": 1.939, "share_of_its_oxygens_on_Si": 0.22, "share_of_its_oxygens_on_Hf": 0.7}}, "Si_O_Si_bridges": 40, "oxygens_on_one_Si": 16, "O_O_bonds": 0}, "structure_from_the_learned_potentials": {"cell_angstrom": [10.5, 10.5, 30.0], "elements": "Si O O O O Si O Si O O O O O O O O Si O O O O Si Si O Si Si Si Si O O O O O O O O O Si O O O Si Si O O O Si O Si Si Si Si O O Si O O O O O O O Si Si O O Si Si O Si O O O O O O O Hf O O O O O O Hf Hf Hf Hf Hf Hf Hf O O Hf Hf Hf Hf Hf Hf Hf Hf Hf Hf O O O O O Hf O O O Hf O O Hf O O O O O O O O O O O O O Hf O O Hf O O O O O Hf O O O O O O Ac O O O Nb O O Nb O Nb O O O O O O Nb O O Nb Ac O Nb O O", "tags": "00000110011001011111111110001000100000011011111001110100100101001111111022111212111212111222212111111221221221112122111222122212221122221112211211111111111111111111111111", "positions_angstrom": [[9.438, 1.567, 7.468], [3.667, 6.087, 7.628], [10.252, 8.343, 5.848], [7.912, 2.169, 7.621], [0.241, 3.894, 8.749], [10.184, 9.111, 11.913], [5.785, 2.06, 11.803], [0.986, 3.529, 7.376], [6.335, 0.138, 7.383], [8.667, 9.064, 12.524], [7.157, 10.489, 10.821], [3.45, 8.221, 9.151], [4.907, 9.695, 5.491], [1.079, 2.153, 11.13], [9.073, 8.654, 8.347], [0.817, 5.965, 14.577], [9.696, 6.167, 14.858], [9.631, 2.968, 13.036], [1.343, 5.63, 10.378], [4.593, 10.403, 11.09], [3.538, 8.404, 12.716], [7.4, 9.03, 11.521], [5.772, 3.416, 12.672], [0.776, 8.811, 12.995], [10.446, 5.114, 9.81], [6.342, 1.71, 7.738], [2.511, 9.424, 8.561], [1.383, 8.343, 6.051], [1.642, 3.827, 13.133], [2.467, 2.821, 7.498], [5.47, 8.047, 7.431], [5.261, 2.635, 6.922], [9.019, 5.569, 13.514], [9.355, 0.16, 6.688], [1.267, 4.969, 6.702], [10.402, 2.577, 6.612], [9.43, 6.233, 9.088], [3.481, 10.419, 5.903], [10.253, 1.352, 8.862], [1.815, 10.404, 9.655], [5.06, 6.446, 9.725], [2.72, 5.62, 6.381], [5.244, 8.147, 16.749], [9.477, 4.558, 11.04], [5.805, 1.698, 9.28], [6.089, 8.664, 12.388], [0.724, 2.553, 12.671], [7.583, 8.795, 6.102], [6.082, 9.27, 6.567], [5.829, 0.923, 10.688], [4.679, 9.482, 12.45], [9.118, 7.697, 9.618], [2.229, 6.995, 5.617], [10.2, 0.082, 11.215], [9.071, 9.065, 6.758], [2.196, 9.582, 5.332], [0.761, 1.325, 13.746], [1.453, 8.596, 7.657], [3.56, 4.339, 5.715], [7.705, 7.91, 10.395], [3.37, 10.364, 7.543], [10.302, 8.079, 10.66], [4.518, 7.212, 8.44], [3.714, 2.834, 6.401], [9.135, 5.307, 16.195], [0.856, 3.546, 15.622], [1.646, 4.536, 14.632], [8.828, 4.33, 12.488], [5.508, 9.68, 16.131], [0.602, 0.885, 10.16], [4.649, 4.457, 12.342], [3.457, 1.497, 5.472], [0.388, 9.818, 22.641], [3.892, 2.045, 22.849], [3.511, 3.358, 19.002], [5.598, 4.379, 17.395], [8.886, 2.957, 21.029], [7.391, 0.572, 24.23], [3.11, 8.799, 18.889], [7.386, 9.818, 22.643], [9.848, 0.807, 20.568], [10.269, 10.222, 15.602], [2.258, 5.909, 21.115], [5.638, 6.979, 24.661], [7.51, 7.783, 20.044], [3.89, 0.571, 24.228], [10.353, 3.988, 17.374], [7.514, 0.871, 20.853], [9.663, 8.693, 17.025], [2.139, 8.41, 23.126], [9.14, 3.163, 23.145], [9.137, 4.537, 24.615], [2.14, 1.722, 24.665], [3.46, 4.607, 17.091], [5.639, 8.409, 23.125], [0.443, 9.515, 20.354], [5.378, 2.68, 18.466], [7.335, 5.77, 17.43], [7.667, 4.471, 20.328], [3.606, 4.669, 20.506], [4.141, 9.75, 20.522], [7.388, 5.829, 24.24], [3.888, 5.829, 24.239], [5.694, 3.713, 20.493], [9.138, 6.978, 24.661], [5.638, 9.783, 24.592], [7.743, 0.822, 14.393], [2.137, 4.537, 24.614], [5.64, 3.161, 23.146], [2.32, 0.096, 16.68], [0.176, 4.227, 19.623], [2.059, 3.181, 21.081], [0.388, 5.828, 24.238], [5.596, 8.39, 20.968], [3.887, 4.569, 22.66], [0.39, 0.572, 24.229], [6.645, 6.044, 19.349], [7.269, 4.017, 12.53], [9.388, 7.669, 15.25], [0.388, 4.57, 22.659], [5.639, 4.537, 24.614], [7.389, 4.571, 22.659], [2.252, 8.928, 21.131], [0.389, 2.047, 22.85], [9.142, 9.782, 24.594], [2.138, 6.978, 24.659], [5.589, 0.68, 21.064], [3.889, 7.292, 22.844], [0.388, 7.292, 22.842], [9.139, 8.408, 23.126], [1.534, 5.207, 17.529], [0.759, 7.33, 19.493], [2.141, 3.161, 23.145], [9.14, 1.721, 24.667], [7.389, 7.292, 22.843], [7.391, 2.047, 22.851], [3.13, 4.907, 15.14], [8.046, 10.022, 16.937], [0.333, 5.845, 20.801], [5.642, 1.721, 24.668], [2.14, 9.784, 24.594], [1.107, 7.875, 16.838], [0.817, 2.278, 18.241], [3.884, 9.817, 22.641], [9.317, 2.323, 16.312], [3.395, 6.182, 11.351], [3.721, 7.618, 16.571], [7.511, 9.806, 19.576], [5.647, 2.71, 14.216], [2.271, 7.334, 18.245], [8.365, 4.235, 18.418], [10.491, 9.694, 18.48], [2.618, 1.272, 17.939], [4.735, 0.022, 13.749], [9.635, 1.265, 14.906], [3.636, 5.945, 18.78], [3.534, 2.536, 16.815], [5.775, 8.615, 18.274], [7.061, 1.659, 19.021], [4.395, 0.714, 18.711], [6.243, 6.98, 16.269], [6.596, 10.394, 17.876], [8.424, 7.443, 18.155], [8.76, 6.065, 20.808], [5.964, 1.004, 14.88], [2.101, 8.897, 14.812], [6.074, 1.543, 16.73], [0.534, 2.294, 20.196], [9.225, 8.537, 21.024], [1.873, 0.804, 19.891]]}, "structure_after_r2SCAN": {"cell_angstrom": [10.5, 10.5, 30.0], "elements": "Si O O O O Si O Si O O O O O O O O Si O O O O Si Si O Si Si Si Si O O O O O O O O O Si O O O Si Si O O O Si O Si Si Si Si O O Si O O O O O O O Si Si O O Si Si O Si O O O O O O O Hf O O O O O O Hf Hf Hf Hf Hf Hf Hf O O Hf Hf Hf Hf Hf Hf Hf Hf Hf Hf O O O O O Hf O O O Hf O O Hf O O O O O O O O O O O O O Hf O O Hf O O O O O Hf O O O O O O Ac O O O Nb O O Nb O Nb O O O O O O Nb O O Nb Ac O Nb O O", "tags": "00000110011001011111111110001000100000011011111001110100100101001111111022111212111212111222212111111221221221112122111222122212221122221112211211111111111111111111111111", "positions_angstrom": [[9.438, 1.567, 7.468], [3.667, 6.087, 7.628], [10.252, 8.343, 5.848], [7.912, 2.169, 7.621], [0.241, 3.894, 8.749], [10.228, 9.153, 11.865], [6.148, 1.94, 11.865], [0.986, 3.529, 7.376], [6.335, 0.138, 7.383], [8.717, 9.089, 12.477], [7.245, 10.4, 10.648], [3.45, 8.221, 9.151], [4.907, 9.695, 5.491], [1.196, 2.191, 11.04], [9.073, 8.654, 8.347], [1.073, 5.976, 14.438], [9.967, 6.213, 14.704], [9.836, 2.997, 13.019], [1.322, 5.648, 10.381], [4.686, 10.469, 11.031], [3.608, 8.433, 12.562], [7.465, 9.002, 11.466], [5.934, 3.358, 12.63], [0.826, 8.827, 12.926], [10.45, 5.118, 9.788], [6.342, 1.71, 7.738], [2.511, 9.424, 8.561], [1.383, 8.343, 6.051], [1.861, 3.87, 13.008], [2.467, 2.821, 7.498], [5.47, 8.047, 7.431], [5.261, 2.635, 6.922], [9.245, 5.617, 13.392], [9.355, 0.16, 6.688], [1.267, 4.969, 6.702], [10.402, 2.577, 6.612], [9.43, 6.233, 9.088], [3.481, 10.419, 5.903], [10.253, 1.352, 8.862], [1.829, 10.403, 9.657], [5.122, 6.465, 9.698], [2.72, 5.62, 6.381], [5.521, 8.198, 16.586], [9.472, 4.488, 10.97], [5.852, 1.758, 9.292], [6.167, 8.717, 12.371], [0.926, 2.598, 12.585], [7.583, 8.795, 6.102], [6.082, 9.27, 6.567], [5.976, 0.913, 10.643], [4.756, 9.508, 12.352], [9.133, 7.693, 9.603], [2.229, 6.995, 5.617], [10.256, 0.165, 11.253], [9.071, 9.065, 6.758], [2.196, 9.582, 5.332], [1.021, 1.378, 13.663], [1.453, 8.596, 7.657], [3.56, 4.339, 5.715], [7.734, 7.814, 10.414], [3.37, 10.364, 7.543], [10.325, 8.159, 10.59], [4.518, 7.212, 8.44], [3.714, 2.834, 6.401], [9.449, 5.339, 16.05], [1.253, 3.593, 15.566], [1.938, 4.58, 14.5], [8.957, 4.328, 12.464], [5.796, 9.72, 15.966], [0.638, 0.91, 10.136], [4.785, 4.299, 12.162], [3.457, 1.497, 5.472], [0.794, 9.876, 22.439], [4.298, 2.102, 22.647], [3.851, 3.439, 18.825], [5.937, 4.429, 17.217], [9.369, 3.094, 20.84], [7.797, 0.63, 24.028], [3.39, 8.876, 18.68], [7.793, 9.876, 22.441], [10.168, 0.873, 20.413], [10.481, 10.292, 15.43], [2.632, 5.959, 20.955], [6.045, 7.037, 24.459], [7.904, 7.802, 19.872], [4.296, 0.628, 24.026], [10.699, 4.079, 17.233], [7.868, 0.854, 20.648], [9.957, 8.767, 16.825], [2.545, 8.467, 22.923], [9.546, 3.22, 22.943], [9.544, 4.594, 24.412], [2.546, 1.78, 24.463], [3.805, 4.662, 16.89], [6.045, 8.467, 22.923], [0.827, 9.606, 20.135], [5.71, 2.718, 18.272], [7.655, 5.81, 17.252], [8.027, 4.533, 20.152], [3.999, 4.776, 20.289], [4.519, 9.741, 20.293], [7.794, 5.886, 24.038], [4.294, 5.887, 24.037], [6.062, 3.753, 20.338], [9.544, 7.036, 24.458], [6.044, 9.841, 24.39], [7.891, 0.901, 14.234], [2.543, 4.594, 24.412], [6.046, 3.219, 22.944], [2.57, 0.227, 16.584], [0.56, 4.362, 19.432], [2.418, 3.245, 20.886], [0.795, 5.886, 24.036], [5.988, 8.398, 20.788], [4.293, 4.627, 22.458], [0.796, 0.63, 24.026], [6.99, 6.078, 19.2], [7.411, 4.02, 12.67], [9.618, 7.698, 15.115], [0.794, 4.628, 22.457], [6.045, 4.595, 24.412], [7.796, 4.628, 22.457], [2.65, 8.973, 20.937], [0.795, 2.105, 22.648], [9.548, 9.839, 24.391], [2.544, 7.036, 24.457], [5.958, 0.67, 20.877], [4.295, 7.35, 22.642], [0.794, 7.35, 22.64], [9.545, 8.466, 22.924], [1.886, 5.342, 17.346], [1.125, 7.41, 19.292], [2.547, 3.219, 22.943], [9.546, 1.779, 24.465], [7.795, 7.35, 22.64], [7.797, 2.104, 22.649], [3.439, 4.96, 14.95], [8.313, 10.06, 16.752], [0.709, 5.975, 20.616], [6.048, 1.779, 24.466], [2.546, 9.841, 24.392], [1.399, 7.994, 16.618], [1.108, 2.365, 18.116], [4.29, 9.875, 22.438], [9.595, 2.41, 16.115], [3.459, 6.107, 11.306], [4.007, 7.666, 16.375], [7.855, 9.814, 19.378], [5.699, 2.726, 14.188], [2.592, 7.406, 17.964], [8.7, 4.271, 18.257], [10.762, 9.767, 18.304], [2.92, 1.379, 17.829], [4.767, 0.03, 13.684], [9.81, 1.327, 14.726], [3.99, 6.017, 18.579], [3.893, 2.595, 16.671], [6.008, 8.684, 18.123], [7.383, 1.681, 18.843], [4.7, 0.774, 18.576], [6.541, 7.037, 16.145], [6.887, 10.432, 17.708], [8.735, 7.488, 17.984], [9.126, 6.127, 20.63], [6.115, 1.008, 14.721], [2.317, 9.179, 14.577], [6.35, 1.562, 16.574], [0.847, 2.411, 20.069], [9.623, 8.591, 20.836], [2.158, 0.876, 19.748]]}, "run_times": ["melt and quench of 2 cells with the learned potential PET-MAD, 64 runs (170 atoms): 3,037 to 6,193 s each on 4 vCPUs (AMD EPYC, Intel Xeon).", "r²SCAN relaxation, 128 runs (170 atoms): 350 to 2,711 s each on 16 vCPUs (AMD EPYC, Intel Xeon).", "HSE06 single point, 4 runs (170 atoms): 1,071 to 3,193 s each on 16 vCPUs (AMD EPYC, Intel Xeon)."]}